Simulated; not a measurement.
{"formula": "Mg5Pd2Pt", "space_group": "Pbam", "property": "electric field gradients and quadrupole couplings", "method": {"name": "r²SCAN", "program": "our DFT code", "known_error": "These runs use's own PAW data, which differ from the ground state's."}, "notes": ["The gradients are for atoms at rest. Vzz is the tensor's principal value of largest size. A coupling is the size of eQVzz/h, for the isotope's tabulated quadrupole moment Q (Stone, IAEA, INDC(NDS)-0833, 2021). A site's number counts its element's sites in the structure's order.", "Spin–orbit coupling is left out, which can move the gradients at and beside Pt. In our tests it moved some heavy elements' by next to nothing, and Bi's in Bi₂Se₃ by over half.", "We haven't compared a gradient at Pt with measurement, so the known error doesn't cover it."], "caution": "Some of these results are doubtful; see the notes after them.", "structure": {"cell": {"a": 5.61, "b": 10.991, "c": 4.388}, "sites": [["Mg", "2a", 0, 0, 0], ["Mg", "4g", 0.1093, 0.2663, 0], ["Mg", "4h", 0.1755, 0.6067, 0.5], ["Pd", "4h", 0.1653, 0.8615, 0.5], ["Pt", "2c", 0, 0.5, 0]], "relaxed_in": "r²SCAN", "starting_structure": "a calculated one from the Alexandria database"}, "values": {"sites": {"Mg1": {"Vzz_1e21_V_per_m2": -1.2, "asymmetry": 0.94, "isotope": "25Mg", "quadrupole_coupling_size_MHz": 5.77, "highest_NQR_line_MHz": 1.54}, "Mg2": {"Vzz_1e21_V_per_m2": 0.78, "asymmetry": 0.11, "isotope": "25Mg", "quadrupole_coupling_size_MHz": 3.76, "highest_NQR_line_MHz": 1.13}, "Mg3": {"Vzz_1e21_V_per_m2": 0.49, "asymmetry": 0.2, "isotope": "25Mg", "quadrupole_coupling_size_MHz": 2.36, "highest_NQR_line_MHz": 0.702}, "Pd": {"Vzz_1e21_V_per_m2": -2.07, "asymmetry": 0.63, "isotope": "105Pd", "quadrupole_coupling_size_MHz": 33.0, "highest_NQR_line_MHz": 9.28}, "Pt": {"Vzz_1e21_V_per_m2": -2.61, "asymmetry": 0.44, "Vzz_axis": "at 49° to its shortest bond (to Mg)"}}}, "ground_state": {"method": "r²SCAN", "program": "our DFT code", "energy_above_hull_meV_per_atom": 48, "magnetic_order": "none"}, "notes_on_the_results": {"notes": ["At Pt, a coarser mesh of k-points changes the gradient by 19%.", "By Löwdin's projections in our DFT code, Pt's d orbitals hold 9.51 electrons, and dxy + dx²−y² − (dxz + dyz)/2 − dz² is +0.02, with z along the axis of Vzz. These counts move charge from anions to cations, so they compare only between sites with like neighbours, and to about 0.03 electron. A positive imbalance makes Vzz more positive, but uneven p orbitals, which aren't counted, often outweigh it.", "The gradient at Pd and Pt is what is left of large parts that cancel. In our repeats of gradients over 0.3 × 10²¹ V/m² that passed our other checks, our DFT code's and VASP's sizes differed by over a quarter at 3 of 36 sites of Pd.", "At Mg1, Mg2, Mg3 and Pd, a coarser mesh of k-points may change the gradient by up to a quarter, or by 0.04 × 10²¹ V/m² where it is small.", "Where the asymmetry is near 1, Vzz's sign and axis say little."]}, "run_times": {"this_property": ["Our DFT code, r²SCAN single point with electric field gradients (16 atoms, 640 k-points): 80 s on 4 vCPUs (Intel Xeon).", "Our DFT code, r²SCAN single point with electric field gradients on a coarser k-mesh as a check (16 atoms, 336 k-points): 2.1 min on 4 vCPUs (Intel Xeon).", "Our DFT code, r²SCAN single point (16 atoms, 336 k-points): 22 s on 16 vCPUs (Intel Xeon).", "Together these used 19 vCPU-minutes."]}}